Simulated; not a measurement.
{"formula": "Mg3ZnO4", "space_group": "Cm", "property": "a calculation that gave no result", "of": {"calculation": "a search for hops in a learned potential", "settings": {"ion": "O", "by": "interstitial"}}, "method": {"name": "a search for hops in a learned potential, for the crystal as relaxed in r²SCAN", "program": "UPET 0.3.1, and the DFT code"}, "notes": ["The remaining notes are on the crystal's structure and ground state.", "The gap in r²SCAN is typically 20 to 30% too narrow, by our tests."], "caution": "The crystal's structure or ground state is in some doubt; see the notes after the results.", "structure": {"cell": {"a": 11.656, "b": 3.274, "c": 5.655, "beta": 119}, "sites": [["Mg", "2a", 0, 0, 0], ["Mg", "2a", 0.2488, 0, 0.915], ["Mg", "2a", 0.498, 0, 0.5028], ["Zn", "2a", 0.7461, 0, 0.4172], ["O", "2a", 0.0554, 0, 0.723], ["O", "2a", 0.3032, 0, 0.3046], ["O", "2a", 0.5503, 0, 0.2197], ["O", "2a", 0.8053, 0, 0.8086]], "relaxed_in": "r²SCAN", "starting_structure": "an ordered model of a disordered alloy, made by putting other elements into a structure from the Materials Project or the Crystallography Open Database and relaxing it with the learned potential PET-OMat"}, "ground_state": {"method": "r²SCAN", "program": "dft", "energy_above_hull_meV_per_atom": 82, "magnetic_order": "none"}, "notes_on_the_results": {"notes": ["No barrier is given for interstitial O, since the search in the learned potential failed to reach the saddle of a hop that may decide the barrier, and a second search, in PET-OMat, gave no sound path either. So DFT had no sound path to calculate. The search ran in the learned potential PET-MAD, in a supercell of 64 atoms that repeats every 8.7 Å, with the crystal's lattice held. The interstitial and its saddles were then relaxed again in a cell of 320 atoms (16.6 Å), whose energies are given. The potential has no notion of charge. The interstitial can rest in several forms. Form A is a pair of O atoms 1.51 Å apart that share one O2 site. Form B, which is 0.10 eV higher, is at (0.73, 0.00, 0.68), with 1 Zn at 1.94 Å, 3 Mg at 2.13 to 2.26 Å and 1 O at 1.50 Å. Form C, which is 0.11 eV higher, is at (0.47, 0.00, 0.20), with 4 Mg at 1.91 to 2.21 Å and 1 O at 1.50 Å. Form D, which is 0.11 eV higher, is a pair of O atoms 1.50 Å apart that share one O3 site. Energies are counted from the interstitial's lowest form. The interstitial's lowest hop is one from form A to form A, in which 3 atoms move together, by 1.76, 0.82 and 0.82 Å, with its saddle at 0.36 eV (1.20 in the smaller cell). Of 31 candidate hops, 6 were followed to a saddle, and 5 of those proved to be several hops in a row. As the potential relaxes them, without DFT, the hops that it followed to a saddle cross the crystal along b at 0.36 eV, which fails a check and may be far off. That figure doesn't count as a value. Halfway along, and roughly relaxed by the potential in the smaller cell, one hop whose saddle wasn't reached lies at 0.21 eV. The search broke down there, so that is no result. Its band had its highest image at 13.04 eV when given up, which is no result either. The search was then repeated with PET-OMat as the potential. As the potential relaxes them, without DFT, the hops that it followed to a saddle cross the crystal along b at 0.24 eV, which fails a check and may be far off. That figure doesn't count as a value. Halfway along, and roughly relaxed by the potential in the smaller cell, one hop whose saddle wasn't reached lies at 0.21 eV. The search broke down there, so that is no result. Its band had its highest image at 17.85 eV when given up, which is no result either. Every barrier, place, length and energy here, but the perfect crystal's, comes from structures that the learned potential relaxed and DFT didn't. Fixed settings of the search for hops, unless a run says otherwise: BFGS relaxes the defect's forms to 0.015 eV/Å or for 150 steps, whichever comes first. A band starts with 5 to 9 images between its ends, and has springs of 1 eV/Å² and the improved tangent. FIRE moves it to 0.3 eV/Å or for 25 steps, and then, with its top image climbing and looser limits for the others, to 0.04 eV/Å or for 80 steps. A band that passes a resting place is split there. A top image that hasn't settled is then moved on its own, by BFGS. A hop is given up if its ends relax to other places, if over 0.12 eV/Å is left on its top image, or if an atom jumps over 2.2 Å between images. In a larger cell BFGS relaxes each form and saddle to 0.01 eV/Å or for 110 steps, with a saddle kept from moving along its band. Any band still running 120 minutes into the search is stopped, and so is any relaxation at 180 minutes. Within one search, any second potential only recalculates the energies, with no atom moved, and its figures aren't given here.", "The remaining notes are on the crystal's structure and ground state.", "Another structure of this formula, one from the Materials Project in space group Pm-3m, lies 60 meV per atom below the crystal."]}, "run_times": {"this_calculation": ["The learned potential PET-MAD, relaxations and nudged elastic bands for an interstitial's hops (65 atoms, at least 6 paths, minima and saddles relaxed again with 321 atoms): 73 min on 16 vCPUs (AMD EPYC).", "The learned potential PET-OMat, relaxations and nudged elastic bands for an interstitial's hops (65 atoms, at least 14 paths, minima and saddles relaxed again with 321 atoms): 70 min on 16 vCPUs (AMD EPYC).", "Together these used 38 vCPU-hours."]}}